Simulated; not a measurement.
{"formula": "La2ScGa", "space_group": "P2_1/m", "property": "Bader charges", "method": {"name": "r²SCAN, with Bader's analysis of the density", "program": "our DFT code", "known_error": "In our tests on over 100 crystals, our DFT code's and VASP's mean charges of an element differed by 0.01 e in the median, and by about 0.3 e at most, in perchlorates, where our DFT code's match a calculation with all the electrons."}, "notes": ["Sites are numbered by element in the order of the structure's list, and are given only where an element's atoms differ by 0.05 e or more.", "A Bader charge is not an oxidation state: in a salt it's usually smaller, and in an alloy it also counts how the atoms share the space.", "Our own script averages the atoms' charges, and gives any maximum of the density on a bond between two like atoms of a non-metal or metalloid to those atoms.", "Electrons between the atoms, as in an electride, count as an atom's unless the density has a maximum there."], "values": {"mean_charges_e": {"La": 0.59, "Sc": 0.76, "Ga": -1.94}, "charges_of_unlike_sites_e": {"La1": 0.66, "La2": 0.51}, "mean_basin_volumes_Å3": {"La": 29.1, "Sc": 19.9, "Ga": 32.9}}, "structure": {"cell": {"a": 6.621, "b": 5.116, "c": 6.945, "beta": 109.47}, "sites": [["La", "2e", 0.1203, 0.25, 0.3767], ["La", "2e", 0.6631, 0.25, 0.7606], ["Sc", "2e", 0.2383, 0.25, 0.8992], ["Ga", "2e", 0.6211, 0.25, 0.2605]], "relaxed_in": "r²SCAN", "starting_structure": "a calculated one from the Alexandria database"}, "ground_state": {"method": "r²SCAN", "program": "our DFT code", "energy_above_hull_meV_per_atom": 59, "magnetic_order": "none"}, "run_times": {"this_property": ["Our DFT code, r²SCAN single point with Bader charges (8 atoms, 400 k-points): 15 s on 16 vCPUs (AMD EPYC)."]}}